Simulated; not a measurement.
{"formula": "Ti2Ir3Al", "space_group": "Cmmm", "property": "Mössbauer parameters", "of": {"nucleus": "193Ir"}, "method": {"name": "r²SCAN", "program": "dft", "known_error": "These runs use's own PAW data, which differ from the ground state's."}, "notes": ["Spin–orbit coupling is left out, which can move the gradients at and beside Ir. In our tests it moved some heavy elements' by next to nothing, and Bi's in Bi₂Se₃ by over half."], "values": {"sites": {"Ir1": {"isomer_shift_mm_per_s": 1.13, "quadrupole_splitting_mm_per_s": -1.73, "Vzz_1e21_V_per_m2": -11.2, "asymmetry": 0.15, "Vzz_axis": "along c (towards a neighbouring Ir)"}, "Ir2": {"isomer_shift_mm_per_s": 0.51, "quadrupole_splitting_mm_per_s": -1.3, "Vzz_1e21_V_per_m2": -8.44, "asymmetry": 0.04, "Vzz_axis": "along c (towards a neighbouring Ir)"}}, "mean_isomer_shift_mm_per_s": 0.72}, "structure": {"cell": {"a": 4.441, "b": 13.402, "c": 5.849}, "sites": [["Ti", "2a", 0, 0, 0], ["Ti", "2d", 0, 0, 0.5], ["Ti", "4i", 0, 0.3354, 0], ["Ir", "4l", 0, 0.5, 0.2492], ["Ir", "8n", 0, 0.1724, 0.2525], ["Al", "4j", 0, 0.3362, 0.5]], "relaxed_in": "r²SCAN", "starting_structure": "a calculated one from the Alexandria database"}, "ground_state": {"method": "r²SCAN", "program": "dft", "energy_above_hull_meV_per_atom": 100, "magnetic_order": "none"}, "notes_on_the_results": {"notes": ["The parameters are for atoms at rest. Velocities are for the γ ray of 73 keV. The splitting has the sign of eQVzz, for the ground level's tabulated quadrupole moment Q of +751 mb (Stone, IAEA, INDC(NDS)-0833, 2021). A site's number counts its element's sites in the structure's order.", "By Löwdin's projections in the DFT code, Ir1's d orbitals hold 8.05 electrons, and dxy + dx²−y² − (dxz + dyz)/2 − dz² is +0.09, with z along the axis of Vzz; Ir2's d orbitals hold 8.08 electrons, and dxy + dx²−y² − (dxz + dyz)/2 − dz² is +0.07, with z along the axis of Vzz. These counts move charge from anions to cations, so they compare only between sites with like neighbours, and to about 0.03 electron. A positive imbalance makes Vzz more positive, but uneven p orbitals, which aren't counted, often outweigh it.", "The isomer shift is against Ir metal, from the density at the nucleus by a straight line that is fitted to the measured shifts of 7 sites. So few sites make the known error itself unsure, and five of them are complex ions, which we calculated in salts of our own choice."]}, "run_times": {"this_property": ["r²SCAN single point with electric field gradients (12 atoms, 1,050 k-points): 2.1 min on 4 vCPUs (Intel Xeon).", "r²SCAN single point with electric field gradients on a coarser k-mesh as a check (12 atoms, 540 k-points): 43 s on 4 vCPUs (Intel Xeon).", "r²SCAN single point (12 atoms, 540 k-points): 11 s on 16 vCPUs (AMD EPYC).", "Together these used 14 vCPU-minutes."]}}